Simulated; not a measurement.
{"formula": "Mg2CuGa6", "space_group": "C2/m", "property": "electric field gradients and quadrupole couplings", "method": {"name": "r²SCAN", "program": "dft", "known_error": "In our tests on 74 crystals, 83 quadrupole couplings of various elements lay typically 10% from the measured ones, and within 25% four times in five, though small ones can be far off."}, "notes": ["The gradients are for atoms at rest. Vzz is the tensor's principal value of largest size. A coupling is the size of eQVzz/h, for the isotope's tabulated quadrupole moment Q (Stone, IAEA, INDC(NDS)-0833, 2021). A site's number counts its element's sites in the structure's order."], "caution": "Some of these results are doubtful; see the notes after them.", "values": {"sites": {"Mg": {"Vzz_1e21_V_per_m2": 0.82, "asymmetry": 0.22, "isotope": "25Mg", "quadrupole_coupling_size_MHz": 3.94, "highest_NQR_line_MHz": 1.17}, "Cu": {"Vzz_1e21_V_per_m2": -0.91, "asymmetry": 0.04, "Vzz_axis": "along c", "isotope": "63Cu", "quadrupole_coupling_size_MHz": 4.82, "highest_NQR_line_MHz": 2.41}, "Ga1": {"Vzz_1e21_V_per_m2": -2.03, "asymmetry": 0.39, "isotope": "69Ga", "quadrupole_coupling_size_MHz": 8.38, "highest_NQR_line_MHz": 4.29}, "Ga2": {"Vzz_1e21_V_per_m2": -2.01, "asymmetry": 0.26, "isotope": "69Ga", "quadrupole_coupling_size_MHz": 8.33, "highest_NQR_line_MHz": 4.21}}}, "structure": {"cell": {"a": 9.547, "b": 5.42, "c": 6.039, "beta": 90.28}, "sites": [["Mg", "4i", 0.3353, 0, 0.1013], ["Cu", "2a", 0, 0, 0], ["Ga", "4i", 0.1699, 0, 0.6824], ["Ga", "8j", 0.0868, 0.2551, 0.3215]], "relaxed_in": "r²SCAN", "starting_structure": "a calculated one from the Alexandria database"}, "ground_state": {"method": "r²SCAN", "program": "dft", "energy_above_hull_meV_per_atom": 81, "magnetic_order": "none"}, "notes_on_the_results": {"notes": ["At Cu, a coarser mesh of k-points changes the gradient by 7%.", "By Löwdin's projections, Cu's d orbitals hold 9.71 electrons, and dxy + dx²−y² − (dxz + dyz)/2 − dz² is +0.06, with z along the axis of Vzz. These counts move charge from anions to cations, so they compare only between sites with like neighbours, and to about 0.03 electron. A positive imbalance makes Vzz more positive, but uneven p orbitals, which aren't counted, often outweigh it.", "At Mg, Ga1 and Ga2, a coarser mesh of k-points may change the gradient by up to a quarter, or by 0.04 × 10²¹ V/m² where it is small."]}, "run_times": {"this_property": ["r²SCAN single point with electric field gradients, 2 runs (9 atoms): 21 s (1,296 k-points) and 31 s (2,430 k-points) on 16 vCPUs (AMD EPYC).", "r²SCAN single point (9 atoms, 576 k-points): 18 s on 16 vCPUs (AMD EPYC).", "Together these used 19 vCPU-minutes."]}}